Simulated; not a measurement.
{"formula": "C8H14N4O", "space_group": "P-1", "property": "band gap under pressure", "method": {"name": "r²SCAN+rVV10, from cells of slightly less and more volume with the shape and atoms relaxed, at 0 K", "program": "dft", "known_error": "In our tests of r²SCAN on nine mostly stiff crystals without moments, the gap's dE/d ln V was on average 1.0 eV from the measured one and its dE/dP 7 meV per GPa, though a soft crystal's error per GPa can be many times that."}, "notes": ["Its molecules, chains or layers are only weakly bound to one another, so the modulus, and any slope per GPa, is rough.", "The remaining notes are on the crystal's structure and ground state.", "In a crystal of molecules, the gap in r²SCAN+rVV10 was typically 35 to 45% narrower than by G₀W₀ in our tests."], "caution": "Some of these results are doubtful; see the notes after them.", "structure": {"cell": {"a": 5.675, "b": 8.677, "c": 10.106, "alpha": 66.91, "beta": 79.73, "gamma": 87.89}, "sites": [["C", "2i", 0.0265, 0.2685, 0.2157], ["C", "2i", 0.1766, 0.1375, 0.305], ["C", "2i", 0.2492, 0.1552, 0.4332], ["C", "2i", 0.2648, 0.8535, 0.1353], ["C", "2i", 0.2648, 0.6166, 0.3807], ["C", "2i", 0.3471, 0.2234, 0.7582], ["C", "2i", 0.4099, 0.7192, 0.2293], ["C", "2i", 0.4512, 0.61, 0.1407], ["H", "2i", 0.0102, 0.3758, 0.2465], ["H", "2i", 0.0583, 0.0608, 0.1064], ["H", "2i", 0.0991, 0.3134, 0.0984], ["H", "2i", 0.0967, 0.1885, 0.4984], ["H", "2i", 0.0862, 0.5815, 0.3735], ["H", "2i", 0.155, 0.783, 0.7674], ["H", "2i", 0.248, 0.6887, 0.4491], ["H", "2i", 0.2462, 0.3351, 0.7099], ["H", "2i", 0.2459, 0.1465, 0.8651], ["H", "2i", 0.3196, 0.0388, 0.5025], ["H", "2i", 0.3426, 0.6381, 0.946], ["H", "2i", 0.3585, 0.5021, 0.4308], ["H", "2i", 0.3865, 0.256, 0.3956], ["H", "2i", 0.3702, 0.1513, 0.6901], ["O", "2i", 0.429, 0.5171, 0.8312], ["N", "2i", 0.1788, 0.9858, 0.1654], ["N", "2i", 0.2202, 0.8281, 0.0232], ["N", "2i", 0.2453, 0.0067, 0.2811], ["N", "2i", 0.3342, 0.6794, 0.0287]], "relaxed_in": "r²SCAN+rVV10", "starting_structure": "a measured one from the Crystallography Open Database"}, "values": {"gap_slope_with_pressure_meV_per_GPa": -11.6, "gap_slope_with_log_volume_eV": 0.13, "least_direct_gap_slope_with_log_volume_eV": 0.5, "hydrostatic_bulk_modulus_GPa": 11.2}, "ground_state": {"method": "r²SCAN+rVV10", "program": "dft", "energy_above_hull_meV_per_atom": 202, "band_gap_eV": 3.19, "magnetic_order": "none"}, "notes_on_the_results": {"notes": ["With 2% less and more volume (steps of 0.02 in ln V), and the shape and atoms relaxed, the pressure changes by +0.25 and −0.20 GPa, which is a bulk modulus of 11.2 GPa. Each 1% of volume changes a by 0.37%, b by 0.22% and c by 0.36%, and the angles too.", "The r²SCAN+rVV10 gap changes by −4 meV when squeezed and by +1 meV when stretched, so dE/d ln V is 0.13 eV and dE/dP is −11.6 meV per GPa. The two sides differ, so that slope is rough.", "The least direct gap changes by −10 meV when squeezed and by +10 meV when stretched, so its dE/d ln V is 0.50 eV and its dE/dP is −44.9 meV per GPa.", "A slope of under 1 eV in the volume is within the method's error, so even its sign is unsure.", "The remaining notes are on the crystal's structure and ground state.", "Its volume ends 10% smaller than in the measured structure from which it began. The calculation leaves out thermal and zero-point expansion."]}, "run_times": {"this_property": ["r²SCAN+rVV10 relaxation in a fixed cell, 11 runs (54 atoms, 96 k-points): from 23 s (1 step) to 2.0 min (11 steps) on 16 vCPUs (Intel Xeon), summing to 13 min.", "r²SCAN+rVV10 single point with band energies, 3 runs (54 atoms, 24 k-points, bands at 80 k-points): 16 to 23 s each on 16 vCPUs (Intel Xeon), summing to 58 s.", "Together these used 3.7 vCPU-hours."]}}